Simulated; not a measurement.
{"formula": "HgZnS2", "space_group": "Pmn2_1", "property": "point defect", "of": {"defect": "Hg vacancy"}, "method": {"name": "HSE06 supercell at one k-point, with the atoms held where r²SCAN left them after a search in PBEsol, and corrected for its size", "program": "VASP 6.6.1, with our DFT code for the band gap and the permittivities, and pydefect 0.10.1 for the correction"}, "notes": ["Charges from +4 to −2 were calculated, in a supercell of 48 atoms whose images lie 9.6 Å apart. There, at one mean-value k-point, away from Γ, VASP relaxed 37 defect structures with PBEsol, and then, with r²SCAN, the best at each charge that the defect held. A relaxation stops, often at its first step in the second functional, once it is predicted to gain under 4 meV more in the first or 8 meV in the second, and that gain is counted. One that runs out of steps may have up to 50 meV left. The size correction (after Kumagai and Oba) uses a static permittivity of 12.1 to 14.9 by axis.", "At a charge of 0 or above, the vacancy's holes can bond the anions around it in many ways. So further starting structures brought those anions together, or moved one towards the empty site. The most promising new structures, if any, were also relaxed in r²SCAN, and count where it finds them clearly lower. A still lower one isn't ruled out.", "Only the nearest neighbours are listed, so longer bonds may be left out."], "caution": "The crystal's structure or ground state is in some doubt; see the notes after the results.", "values": {"host_band_gap_eV": 1.49, "stable_charges": [2, 0, -2], "further_charges_may_be_stable": true, "transition_levels": [{"charges": "+2/0", "above_valence_band_eV": 0.64, "below_conduction_band_eV": 0.85}, {"charges": "0/-2", "above_valence_band_eV": 0.73, "below_conduction_band_eV": 0.77}]}, "structure": {"cell": {"a": 3.957, "b": 7.012, "c": 6.495}, "sites": [["Hg", "2a", 0, 0.1002, 0], ["Zn", "2a", 0, 0.4212, 0.4962], ["S", "2a", 0, 0.1066, 0.6062], ["S", "2a", 0, 0.4409, 0.1331]], "relaxed_in": "r²SCAN", "starting_structure": "a calculated one from the Alexandria database"}, "ground_state": {"method": "r²SCAN", "program": "our DFT code", "energy_above_hull_meV_per_atom": 39, "magnetic_order": "none"}, "notes_on_the_results": {"notes": ["VASP then ran HSE06 on five of the defect's structures and on the perfect cell, with the atoms held. Those are the states that were stable in r²SCAN or might become so, and the hybrid hasn't tested any other charge. The valence-band top is the perfect cell's highest level, moved by r²SCAN's step from its k-point to the true top, and the gap of 1.5 eV is HSE06's by our DFT code. These values leave out spin–orbit coupling, which hardly changes the ground state's gap.", "As the Fermi level rises through the gap, the defect's charge goes from +2 to 0, then −2. (+2/0) lies 0.64 eV above the valence-band top and 0.85 eV below the conduction-band bottom. It takes more than one electron at once, and there the charge +1 lies at most 0.64 eV higher (which is what a free hole adds to the charge of 0), so the size of any negative U isn't known. (0/−2) lies 0.73 eV above the valence-band top and 0.77 eV below the conduction-band bottom. It takes more than one electron at once (negative U), and there the charge −1 lies 0.49 eV higher.", "Counting from the valence-band top, the study from r²SCAN's energies, in the same gap, has (+2/0) at 0.53 eV; (0/−2) at 0.63 eV.", "At a charge of −2, its 4 nearest S (at first 2.55 Å away) move by 0.1 to 0.3 Å inwards. At a charge of 0, its 4 nearest S (at first 2.55 Å away) move by 0.1 to 0.5 Å inwards, and two S have formed a bond of 2.10 Å. At a charge of +2, one S atom nearby moves 2.4 Å, into the empty site, and then has 2 S at 2.07 Å.", "The remaining notes are on the crystal's structure and ground state.", "Another structure of this formula, one built by analogy in space group P-4m2, lies 5 meV per atom below the crystal.", "Without spin–orbit coupling, a narrow gap in r²SCAN of a compound of Sb, Te, Hg or Tl can be too wide as well as too narrow."], "on_the_method": {"known_error": "This sort of defect wasn't checked systematically, but donors' levels deeper than 0.1 eV were 0.3 eV from measured ones on average, and anion vacancies' 0.5 eV."}}, "run_times": {"this_property": ["Our DFT code, r²SCAN single point (8 atoms, 54 k-points): 9 s on 4 vCPUs (Intel Xeon).", "Our DFT code, HSE06 single point (8 atoms, 108 k-points): 96 s on 16 vCPUs (Intel Xeon).", "Our DFT code, r²SCAN single point with band energies (8 atoms, 108 k-points, bands at 4 k-points): 12 s on 4 vCPUs (Intel Xeon).", "Our DFT code, r²SCAN DFPT Γ-point phonons, permittivity and Born charges with their ground state (8 atoms, 128 k-points, further k-points of its own for the field's response): 47 s on 16 vCPUs (Intel Xeon).", "pydefect, finite-size charge corrections, 47 runs: 2 to 3 s each on 4 vCPUs, summing to 97 s.", "Its runs, timed or not, include those on the perfect crystal, and the semilocal search for the defect's structures."]}}